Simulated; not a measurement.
{"title": "A matched pair for the selective deposition of HfO₂: HfCpCl₃, with aniline as the inhibitor, on Cu(111) and on SiO₂", "precursor": "HfCpCl₃ [trichloro(cyclopentadienyl)hafnium]", "inhibitor": "aniline", "co-reactant": "H₂O [water]", "series": ["Selective deposition: each precursor, after aniline, on two surfaces. The first is bare Cu(111), and the second is amorphous SiO₂ with 4.1 OH per nm²", "Selective deposition: HfCpCl₃ [trichloro(cyclopentadienyl)hafnium], after each inhibitor, on two surfaces. The first is bare Cu(111), and the second is amorphous SiO₂ with 4.1 OH per nm²"], "method": "Plane-wave PAW DFT, on periodic slabs. Learned potentials quenched any glass and proposed the poses and paths, and r²SCAN+rVV10 refined the lowest, so it gives the structures, bond lengths and charges. The other functionals' energies are single points on those structures, with hybrids only where the slab has a gap. A lower pose or path may exist, and only a few sorts of first reaction were searched. On a layer those were up to three sorts at what is left of the surface, and one attack on the inhibitor.", "known_errors": "Such calculations failed our test of whether they predict a measured selectivity. A kinetic rule, which we fixed beforehand, turned their energies into a call of growth on one surface, on the other, or with no selectivity. It was right for 22 of 50 published cases (44%), where always saying “no selectivity” is right for 25. Of the 25 selective cases it got 6 and had 3 backwards, and it called 9 of the other 25 selective. Where all the functionals agreed it was right for 19 of 38. On 24 further cases it got 11, as does that same guess. This tests the slabs, the energies and that rule together, and says nothing of any one energy's accuracy. The simpler comparisons of rates that are given here weren't tested themselves, and neither they nor the methods' agreement should be read as a forecast of whether or where a film grows. Each surface is one small, ideal patch, which is taken to stay as it is. A rate is that of the most reactive site that was found, however scarce, so a face with few such sites can seem as reactive as one with many. Steps, grain boundaries, dirt, later reactions, the precursor's decomposition in the gas and the growth of nuclei are left out, so a ratio of first steps' rates isn't a film's selectivity. This method's transition states missed our check against measurements: r²SCAN+rVV10 put 18 of 19, mostly of small molecules on silicon and metals, lower against the gas than experiments do, and was off by 0.38 eV on average (76% of their mean size, or 3.7 decades in a rate at 250 °C), and rev-vdW-DF2 by 0.30 eV (59%). A second check judged r²SCAN+rVV10's mean errors by pass marks that we fixed beforehand. Its measurements are mostly of small molecules, and its desorptions mostly of weakly bound ones, near 200 K. The 55 free-energy barriers to desorption from metals were 22% off, mostly too high, which passes, but is no better than guessing one value for all (rev-vdW-DF2 was 30% off, mostly too low, and misses). Without Au and Ag r²SCAN+rVV10's error is 32%, which would miss. The 31 on bare oxides and graphite were 18% off, which passes (rev-vdW-DF2 was 29% off, and misses). The 20 prefactors of desorption were 1.5 decades off, mostly too high, which only just passes, but is no better than guessing one value for all. The 16 free-energy barriers to a first reaction on metals were 26% off, mostly too low, which misses (rev-vdW-DF2 was 26% off, mostly too low, and misses). The 14 free-energy barriers to a layer's decomposition on metals were 51% off, mostly too high, which misses, and is no better than guessing one value for all (rev-vdW-DF2 was 50% off, and misses). The worst was four times too high, in a perfect layer that left its fragments no free site, and 3 more layers gave no value. The 10 chances that a precursor reacts at a collision were 4.2 decades off, too high in 8, which misses, and is no better than guessing one value for all (rev-vdW-DF2 was 4.0 decades off, too high in 8, and misses). About half of those references are our estimates from the dose that saturates a face, whereas the calculation is for its best site. The 12 chances that H₂ or CH₄ reacts at a collision with a metal were 1.6 decades off, too high in 12, which passes (rev-vdW-DF2 was 1.0 decades off, too high in 10, and passes). The 43 full layers' densities were 27% off, which misses. On metals the outcome was right for 42 of 43 molecules that react on heating, and 18 of 27 that leave whole, which misses. Another 5 of its slowest cases hadn't ended. No rate was checked for a precursor of Mo, Ru or Hf, on a native oxide, or for any precursor on a layer. The SiO₂ slab isn't in its lowest form. The values here count from the slab as it was prepared, unless they say otherwise.", "definitions": "Energies are electronic ones, in eV, with no zero-point term. A binding energy, a top and a reaction energy count from the surface and the molecule apart, and are negative where they lie lower. A reaction's top is its highest saddle, or what stands in for one, and its products may lie higher still. Its barrier is that top above the whole molecule's bound state, as it's given. No barrier was searched between that state and the gas or a path's start, so the desorption barrier is taken as the binding's size. A reaction's values are those of the site where its path was followed, and its product may lie lower at another. A table of the fastest reaction's rates takes each method's own fastest at each temperature. But on a layer each reaction's way in from the gas was followed too, and gives the top where it's the harder step. A layer's loss counts from the intact layer, with any co-reactant apart. It's that of one of the better-held molecules, so a weaker one may go sooner, and the last ones later. A method that has no value for it is given r²SCAN+rVV10's in the fates. Those and the uptakes are a freshly dosed layer's, before any co-reactant. A star marks what is bound to the surface, and ·H a molecule or ligand that has taken up a hydrogen.", "rates": {"about": "Rates are by transition-state theory, from each named method's energies on r²SCAN+rVV10's structures, with a value for each temperature. The spread is the range of the methods' logarithms. rev-vdW-DF2 and optB88-vdW are close kin, so their agreement shows little. Gases are ideal, with their translation, rigid rotation, symmetry number and spin. Calculated vibrations are r²SCAN+rVV10's harmonic ones, of the whole molecule and of the surface's light atoms that it engages. A small imaginary one counts as real, and any under 50 cm⁻¹ is raised to that. Estimated vibrations come from a rule of ours, which turns a gas's rigid motions into soft vibrations and is fitted to calculated ones, so their prefactors are only typical ones. On 919 calculated states, most of them outside that fit, it misses the free energy's thermal part by 12% on average (about 13-fold in a rate at 280 °C), and by far more with bulky ligands, so it's shifted to match a like calculated state where there is one. For a bulky precursor that is bonded or reacting on an insulator's layer, that shift instead comes from fits of ours to how tightly its structure is held, made on about 4,000 calculated states. With each face left out in turn, they miss those states' thermal part by 5% on average (about threefold in a rate at 250 °C). They're less sure in the most crowded states, and at a top that is no saddle. On a conductor's layer the same fits are used, and are less sure, since they were made on insulators. They're corrected there by half of their mean miss on the clean face, for that precursor or else for others. Every site is taken to cover 0.2 nm², to match the calculated one, to ignore its neighbours and to trap each molecule that strikes it while it's empty. Desorption follows from that by detailed balance. “At once” marks a constant over kT/h, about 10¹³ s⁻¹, where this theory fails and no spread is given. A reaction's rate is how fast an unreacted site is converted for good, if that were its only reaction. A product can fall back until its by-product leaves, or until a further step uses it up, which is assumed to take a second. Only the time that a site spends unreacted is counted, so a rate can exceed that step's. A layer's group that leaves as a molecule counts as lost only once it's in the gas. An H atom that splits off an arriving molecule on a metal is assumed not to return. The rate includes the wait for a molecule, so it can't exceed the collisions, and methods that all reach that limit may still differ on the barrier. Tunnelling, other conformers and a weakly bound molecule's free gliding are left out, so the spread isn't the whole error. These are single steps on an ideal face, and not rates of growth.", "celsius": [150, 250, 350], "pressures_Pa": {"precursor": 10, "inhibitor": 100, "co-reactant": 100}}, "surfaces": {"Cu(111)": {"is": "bare Cu(111)", "work_function_eV": {"r²SCAN+rVV10": 4.93}}, "SiO₂": {"is": "amorphous SiO₂ with 4.1 OH per nm²", "note": "This is one patch of 1.5 nm² of one glass, whose sites differ from each other and from other patches'. It has strained small rings, and hollows about 5 Å deep.", "slab's_band_edges_from_the_vacuum_eV": {"r²SCAN+rVV10": {"highest_filled": -8.15, "lowest_empty": -1.93}, "HSE06-D3(BJ)": {"highest_filled": -9.09, "lowest_empty": -1.75}}}}, "precursor_on_the_clean_surfaces": {"Cu(111)": {"cell": "0.88 nm², 64 atoms before the gas, 4×4 k-points and 510 eV", "whole_molecule": {"held_by": "2 bonds between its Hf and the face's Cu and 4 bonds between its Cl and the face's Cu", "shortest_distances_Å": {"its Hf to the face's Cu": 2.65, "its Cl to the face's Cu": 2.46}, "its_most_stretched_bond": "Hf–Cl, by 10%", "bader_charge_of_the_bound_molecule_e": -0.16, "binding_energy_eV": {"r²SCAN+rVV10": -1.17, "rev-vdW-DF2": -0.66, "optB88-vdW": -0.73, "spread": "0.51 eV (44%)"}, "vibrations": "calculated", "desorption": {"log10_prefactor_per_second_at_250_C": 17.7, "log10_rate_constant_per_second": {"r²SCAN+rVV10": [5.0, 7.5, 9.1], "rev-vdW-DF2": [11.0, 12.3, "at once"], "optB88-vdW": [10.2, 11.7, 12.6], "spread": [6.0, 4.8, null]}}}, "fastest_reaction_by_r²SCAN+rVV10_at_250_C": {"equation": "HfCpCl₃ → Hf(C₅H₅)Cl₂* + Cl*", "doubts": ["Some of these results are doubtful; see the notes after them."], "sort": "scission of its Hf–Cl bond", "lengths_at_its_top_Å": {"Hf–Cl, parting": 2.96}, "bader_charge_of_the_gas's_atoms_at_its_end_e": -0.2, "reaction_energy_eV": {"r²SCAN+rVV10": -1.33, "rev-vdW-DF2": -0.76, "optB88-vdW": -0.83, "spread": "0.57 eV (43%)"}, "vibrations": "calculated", "log10_prefactor_per_second_at_250_C": 12.6, "notes_on_the_results": {"doubts": ["By r²SCAN+rVV10 at 250 °C its product mostly falls back, so its rate rests on the assumed further step, and would be higher if that is quicker, as when its parts move apart on the metal or one of them desorbs."]}}, "other_reactions": [{"equation": "HfCpCl₃ → HfCl₃* + C₅H₅*", "r²SCAN+rVV10": {"reaction_energy_eV": -1.06}, "notes_on_the_results": {"doubts": ["At 250 °C its product mostly falls back."]}}]}, "SiO₂": {"cell": "1.45 nm², 101 atoms before the gas, 1×1 k-points and 540 eV", "whole_molecule": {"held_by": "2 bonds between its Hf and the face's O and 3 hydrogen bonds between its Cl and the face's H", "shortest_distances_Å": {"its Hf to the face's O": 2.35, "its Cl to the face's H": 2.23}, "its_most_stretched_bond": "Hf–Cl, by 6%", "bader_charge_of_the_bound_molecule_e": -0.01, "binding_energy_eV": {"r²SCAN+rVV10": -1.14, "rev-vdW-DF2": -0.85, "optB88-vdW": -1.12, "HSE06-D3(BJ)": -1.18, "ωB97M-V": -1.29, "spread": "0.44 eV (39%)"}, "vibrations": "calculated", "desorption": {"log10_prefactor_per_second_at_250_C": 19.0, "log10_rate_constant_per_second": {"r²SCAN+rVV10": [6.9, 9.2, 10.8], "rev-vdW-DF2": [10.3, 12.0, "at once"], "optB88-vdW": [7.1, 9.4, 10.9], "HSE06-D3(BJ)": [6.4, 8.8, 10.5], "ωB97M-V": [5.1, 7.8, 9.6], "spread": [5.2, 4.2, null]}}}, "fastest_reaction_by_r²SCAN+rVV10_at_250_C": {"equation": "O–H* + HfCpCl₃ → O–Hf(C₅H₅)Cl₂* + HCl", "doubts": ["Some of these results are doubtful; see the notes after them."], "sort": "exchange of its Cl with the face's O–H", "lengths_at_its_top_Å": {"O–H, parting": 1.41, "H–Cl, forming": 1.41, "Hf–O, forming": 2.04}, "reaction_energy_with_the_by_product_in_the_gas_eV": {"r²SCAN+rVV10": -0.43, "rev-vdW-DF2": -0.41, "optB88-vdW": -0.58, "HSE06-D3(BJ)": -0.58, "ωB97M-V": -0.48, "spread": "0.17 eV (40%)"}, "desorption_barrier_of_the_by_product_eV": {"r²SCAN+rVV10": 0.35, "rev-vdW-DF2": 0.31, "optB88-vdW": 0.39, "HSE06-D3(BJ)": 0.37, "ωB97M-V": 0.34, "spread": "0.08 eV (23%)"}, "vibrations": "calculated", "log10_prefactor_per_second_at_250_C": 12.6, "notes_on_the_results": {"doubts": ["Another proposed path, which might be lower, came to nothing in DFT.", "A path with a saddle 0.38 eV lower was passed over, for its poorer product or its other stages."]}}, "other_reactions": [{"equation": "O–H* + HfCpCl₃ → O–HfCl₃* + CpH", "r²SCAN+rVV10": {"reaction_energy_with_the_by_product_in_the_gas_eV": -0.46}, "notes_on_the_results": {"doubts": ["A neighbouring proton served, and at the path's end its group hasn't got the reacting group's own in return."]}}]}}, "inhibitor_on_the_clean_surfaces": {"Cu(111)": {"cell": "0.88 nm², 64 atoms before the gas, 4×4 k-points and 510 eV", "whole_molecule": {"held_by": "1 bond between its N and the face's Cu", "shortest_distances_Å": {"its N to the face's Cu": 2.21}, "bader_charge_of_the_bound_molecule_e": 0.06, "binding_energy_eV": {"r²SCAN+rVV10": -1.18, "rev-vdW-DF2": -0.86, "optB88-vdW": -0.96, "spread": "0.32 eV (27%)"}, "vibrations": "calculated", "desorption": {"log10_prefactor_per_second_at_250_C": 17.2, "log10_rate_constant_per_second": {"r²SCAN+rVV10": [4.3, 6.8, 8.4], "rev-vdW-DF2": [8.1, 9.8, 11.0], "optB88-vdW": [6.9, 8.9, 10.2], "spread": [3.8, 3.0, 2.6]}}}, "fastest_reaction_by_r²SCAN+rVV10_at_250_C": {"equation": "aniline → NHPh* + H*, by N–H scission", "doubts": ["Some of these results are doubtful; see the notes after them."], "sort": "scission of its N–H bond", "lengths_at_its_top_Å": {"N–H, parting": 1.62}, "bader_charge_of_the_gas's_atoms_at_its_end_e": -0.78, "reaction_energy_eV": {"r²SCAN+rVV10": -0.78, "rev-vdW-DF2": -0.26, "optB88-vdW": -0.29, "spread": "0.52 eV (67%)"}, "vibrations": "calculated", "log10_prefactor_per_second_at_250_C": 12.5, "notes_on_the_results": {"doubts": ["By r²SCAN+rVV10 at 250 °C its H could return within a second, so its rate holds only if that H is carried off.", "Its reaction energy is that of a lower form of the product, to which no way was calculated."]}}, "other_reactions": [{"equation": "aniline → C₆H₆N* + H*, by C–H scission", "r²SCAN+rVV10": {"reaction_energy_eV": -0.48}}]}, "SiO₂": {"cell": "1.45 nm², 101 atoms before the gas, 1×1 k-points and 540 eV", "whole_molecule": {"held_by": "1 hydrogen bond between its N and the face's H", "shortest_distances_Å": {"its N to the face's H": 1.73}, "bader_charge_of_the_bound_molecule_e": 0.11, "binding_energy_eV": {"r²SCAN+rVV10": -1.13, "rev-vdW-DF2": -1.03, "optB88-vdW": -1.3, "HSE06-D3(BJ)": -1.16, "ωB97M-V": -1.17, "spread": "0.27 eV (24%)"}, "vibrations": "calculated", "desorption": {"log10_prefactor_per_second_at_250_C": 17.4, "log10_rate_constant_per_second": {"r²SCAN+rVV10": [5.1, 7.5, 9.0], "rev-vdW-DF2": [6.3, 8.5, 9.9], "optB88-vdW": [3.1, 5.8, 7.7], "HSE06-D3(BJ)": [4.7, 7.2, 8.8], "ωB97M-V": [4.7, 7.1, 8.7], "spread": [3.2, 2.7, 2.2]}}}, "fastest_reaction_by_r²SCAN+rVV10_at_250_C": {"equation": "OH* + aniline → NHPh* + H₂O", "doubts": ["Some of these results are doubtful; see the notes after them."], "sort": "condensation of its N–H with the face's O–H group", "lengths_at_its_top_Å": {"N–H, parting": 1.34, "O–H, parting": 1.34, "Si–N, forming": 1.85, "H–O, forming": 1.18}, "desorption_barrier_of_the_by_product_eV": {"r²SCAN+rVV10": 0.5, "rev-vdW-DF2": 0.38, "optB88-vdW": 0.46, "HSE06-D3(BJ)": 0.39, "ωB97M-V": 0.47, "spread": "0.12 eV (24%)"}, "vibrations": "calculated", "log10_prefactor_per_second_at_250_C": 11.8, "notes_on_the_results": {"doubts": ["An approximate top stands in for its transition state, so its rate is rough.", "Its top is a saddle that a separate search of ours found, and wasn't converged again here."]}}, "other_reactions": [{"equation": "aniline → NHPh* + H*, by N–H scission, opening one of the face's Si–O bonds", "r²SCAN+rVV10": {"reaction_energy_eV": -0.46}, "notes_on_the_results": {"doubts": ["At 250 °C its product mostly falls back."]}}]}}, "inhibitor_layers": {"Cu(111)": {"form": "a layer of C₆H₆N from aniline, held by N–Cu bonds (aniline → C₆H₆N* + ½ H₂)", "height_Å": 6.4, "bonds_to_the_face": {"N–Cu": {"for_each_molecule": 2.0, "mean_Å": 2.04}}, "share_of_the_face_hidden_from_above": 1.0, "widest_opening_from_above_Å": 0.1, "widest_opening_with_one_missing_Å": 1.8, "energy_of_adding_the_first_eV": {"r²SCAN+rVV10": -0.46, "rev-vdW-DF2": -0.1, "optB88-vdW": -0.18, "spread": "0.36 eV (78%)"}, "loss_by_H₂O": {"equation": "C₆H₆N* + H₂O → aniline + OH*", "doubts": ["Some of these results are doubtful; see the notes after them."], "reaction_energy_with_the_by_product_in_the_gas_eV": {"r²SCAN+rVV10": 0.24, "rev-vdW-DF2": 0.18, "optB88-vdW": 0.34, "spread": "0.16 eV (67%)"}, "the_same_with_the_product_settled_to_a_lower_form_which_the_rates_do_not_use_eV": {"r²SCAN+rVV10": 0.1, "rev-vdW-DF2": 0.03, "optB88-vdW": 0.17, "spread": "0.14 eV (140%)"}, "vibrations": "calculated", "log10_rate_per_molecule_per_second": {"r²SCAN+rVV10": [0.7, 0.9, 1.0], "rev-vdW-DF2": [-0.9, -0.4, 0.0], "optB88-vdW": [-0.5, 0.0, 0.3], "spread": [1.6, 1.3, 1.0]}, "notes_on_the_results": {"doubts": ["The layer is crowded, in that its weakest molecule gains 0.6 eV less than a lone one in r²SCAN+rVV10. Any one molecule's loss can relieve that, so a fast loss may only thin the layer."]}}, "notes_on_the_results": {"doubts": ["At 200 °C, with the inhibitor at 100 Pa and what it gives off at 0.1 Pa, this layer's free energy is about 1.2 eV a cell above that of the clean face, by r²SCAN+rVV10 and a lone molecule's thermal terms. So it would fill only with more of the inhibitor, or less of that gas."]}}, "SiO₂": {"form": "a layer of C₆H₆N from aniline, held by N–Si bonds, in place of some of the face's OH (aniline + OH* → C₆H₆N* + H₂O)", "molecules_in_the_cell": 5, "molecules_per_nm2": 3.4, "height_Å": 3.9, "bonds_to_the_face": {"N–Si": {"mean_Å": 1.7}}, "hydrogen_bonds": {"the face's O–H to its N": {"for_each_molecule": 0.2, "mean_Å": 1.78}, "its N–H to the face's O": {"for_each_molecule": 0.2, "mean_Å": 2.17}}, "share_of_the_face_hidden_from_above": 0.81, "widest_opening_from_above_Å": 3.2, "widest_opening_with_one_missing_Å": 4.3, "energy_of_adding_the_first_eV": {"r²SCAN+rVV10": 0.11, "rev-vdW-DF2": 0.12, "optB88-vdW": -0.07, "HSE06-D3(BJ)": -0.05, "ωB97M-V": 0.0, "spread": "0.19 eV (173%)"}, "notes_on_the_results": {"doubts": ["By r²SCAN+rVV10 this form wouldn't be taken up in 100 s at 100 Pa and then stay for a second, between 100 and 300 °C, so the layer may not form.", "At 200 °C, with the inhibitor at 100 Pa and what it gives off at 0.1 Pa, this layer's free energy is about 0.4 eV a cell above that of a layer of 1 molecule, by r²SCAN+rVV10 and a lone molecule's thermal terms. So it would fill only with more of the inhibitor, or less of that gas."]}}}, "precursor_on_a_full_layer": {"Cu(111)": {"note": "These take the layer as given, though r²SCAN+rVV10 doesn't show it to stay at 350 °C.", "cell": "1.48 nm², with 212 atoms in the slab and its layer, 2×2 k-points and a cutoff of 510 eV", "not_searched": ["The products of scission of its Hf–Cl bond didn't keep their bonds as DFT relaxed them."], "whole_molecule": {"held_by": "no bond or hydrogen bond, going by distances", "shortest_distances_Å": {"its Cl to an inhibitor's H": 2.85}, "height_of_its_Hf_above_the_undisturbed_layer's_highest_heavy_atom_Å": 4.0, "bader_charge_of_the_bound_molecule_e": 0.0, "binding_energy_eV": {"r²SCAN+rVV10": -0.47, "rev-vdW-DF2": -0.42, "optB88-vdW": -0.6, "spread": "0.18 eV (38%)"}, "vibrations": "estimated", "desorption": {"log10_rate_constant_per_second": {"r²SCAN+rVV10": ["at once", "at once", "at once"], "rev-vdW-DF2": ["at once", "at once", "at once"], "optB88-vdW": [11.9, "at once", "at once"]}}}}, "SiO₂": "It wasn't calculated, since this layer isn't shown to stay at any of these temperatures, by any of the methods."}, "precursor_on_a_layer_with_one_molecule_missing": {"Cu(111)": {"note": "These take the layer as given, though r²SCAN+rVV10 doesn't show it to stay at 350 °C.", "cell": "1.48 nm², with 199 atoms in the slab and its layer, 2×2 k-points and a cutoff of 510 eV", "whole_molecule": {"held_by": "no bond or hydrogen bond, going by distances", "shortest_distances_Å": {"its Hf to an inhibitor's H": 3.13}, "height_of_its_Hf_above_the_undisturbed_layer's_highest_heavy_atom_Å": 3.8, "bader_charge_of_the_bound_molecule_e": 0.0, "binding_energy_eV": {"r²SCAN+rVV10": -0.55, "rev-vdW-DF2": -0.52, "optB88-vdW": -0.73, "spread": "0.21 eV (38%)"}, "vibrations": "estimated", "desorption": {"log10_rate_constant_per_second": {"r²SCAN+rVV10": [12.5, "at once", "at once"], "rev-vdW-DF2": [12.9, "at once", "at once"], "optB88-vdW": [10.4, 11.9, 12.8], "spread": [2.5, null, null]}}}, "fastest_reaction_by_r²SCAN+rVV10_at_250_C": {"equation": "HfCpCl₃ → Hf(C₅H₅)Cl₂* + Cl*", "sort": "scission of its Hf–Cl bond", "lengths_at_its_top_Å": {"Hf–Cl, parting": 3.54}, "reaction_energy_eV": {"r²SCAN+rVV10": 0.08, "rev-vdW-DF2": 0.28, "optB88-vdW": 0.03, "spread": "0.25 eV"}, "vibrations": "estimated", "log10_prefactor_per_second_at_250_C": 12.1}, "other_reactions": [{"equation": "HfCpCl₃ → HfCl₃* + C₅H₅*", "r²SCAN+rVV10": {"reaction_energy_eV": 1.47}, "notes_on_the_results": {"doubts": ["At 250 °C its product mostly falls back."]}}, {"equation": "[C₆H₆N]* + HfCpCl₃ → Cl* + [C₆H₆N]Hf(C₅H₅)Cl₂, where the inhibitor's group is in square brackets", "doubts": ["Some of these results are doubtful; see the notes after them."], "notes_on_the_results": {"doubts": ["The surface without what leaves was built afresh from the undisturbed layer, which gave a lower form than the search's own. No path to that form was searched.", "In the learned potential its products didn't keep the equation's bonds while they lay together on the surface, so only their energy apart is given."]}}]}, "SiO₂": "It wasn't calculated, since this layer isn't shown to stay at any of these temperatures, by any of the methods."}, "comparison": {"about": "These are calculated steps on ideal slabs, and no forecast of whether or where a film grows, even where the methods agree. A rule that we built on such steps called 22 of 50 published cases of selective deposition rightly (44%), where always saying “no selectivity” gets 25. What follows comes from the same states as the rates above. The precursor's uptake is how often an empty site gains it for at least a second. Where the bound molecule stays that long, every collision is assumed to count, less any that a calculated saddle before that state turns back. Otherwise it's the collisions times the chance of its likeliest reaction that leaves its central atom there. It has a range where a product can fall back or carry that atom off, or where the whole molecule, if it ignored its neighbours, would fill most sites but leaves within a second, as the further step that uses that state up takes a second or no time. Where r²SCAN+rVV10 has a by-product leave within that second, its calculated exit is the further step, and gives no range. By our own criterion the inhibitor stays where a lone molecule takes the layer's form within 100 s at 100 Pa, and then can't return to the gas within a second. A form that loses an H to a metal, or an acidic one to a bare metallic nitride's N or a metal's adsorbed O (whose hop to the metal is assumed), stays instead unless it's over 0.2 eV uphill in free energy, with that H adsorbed or gone as H₂ at 0.1 Pa, and always where we lack the H's energy. The layer is then taken to be complete, unless heat removes one of its molecules, or takes one over the top of a scission on a metal (other than a β hydrogen's), within a second, which may only thin it, and the precursor then has no rate. Nor has it where a form that wouldn't last crosses such a top, or loses one of two fragments other than H, sooner than it returns to the gas. Otherwise, where no form stays the surface is taken to be clean, though a few molecules may still break there, and where only another form does, whose layer wasn't calculated, the precursor has no rate. A layer is full by our own cut-off on what a further molecule gains, and a missing molecule's site is as it was before the inhibitor came. Further bonds, cross-links and reactions of a molecule's leftover ligands are left out, and only a few sorts of loss were searched. A form that has given off a by-product is assumed not to return, though on a hydroxylated oxide it might, by taking a neighbouring OH's proton.", "the_inhibitor's_fate": {"Cu(111)": {"note": "These leave out its decomposition, which has no calculated rate.", "r²SCAN+rVV10": ["stays but may not fill its layer", "stays only if its by-product can't return", "doesn't stay"], "rev-vdW-DF2": ["doesn't stay", "doesn't stay", "doesn't stay"], "optB88-vdW": ["doesn't stay", "doesn't stay", "doesn't stay"]}, "SiO₂": {"r²SCAN+rVV10": ["reacts too slowly to stay", "reacts too slowly to stay", "reacts too slowly to stay"], "rev-vdW-DF2": ["reacts too slowly to stay", "reacts too slowly to stay", "reacts too slowly to stay"], "optB88-vdW": ["reacts too slowly to stay", "reacts too slowly to stay", "reacts too slowly to stay"], "HSE06-D3(BJ)": ["reacts too slowly to stay", "reacts too slowly to stay", "reacts too slowly to stay"], "ωB97M-V": ["reacts too slowly to stay", "reacts too slowly to stay", "reacts too slowly to stay"]}}, "log10_of_the_precursor's_uptake_on_Cu(111)_over_that_on_SiO₂": {"without the inhibitor": {"r²SCAN+rVV10": ["-1.7 to 1.2", "-3.5 to 2.2", "-4.8 to 2.8"], "rev-vdW-DF2": ["-7.4 to 2.1", "-8.1 to 2.4", "-8.6 to 2.3"], "optB88-vdW": ["-8.7 to 0.1", "-9.6 to 0.7", "-9.9 to 1.0"], "spread": [7.0, 6.1, 5.1]}}, "at_250_C": {"the inhibitor": "By r²SCAN+rVV10, on Cu(111) the inhibitor stays only if its by-product can't return, and on SiO₂ it reacts too slowly to stay. On Cu(111) the layer's form lasts only if the H that it loses is carried off. On Cu(111) H₂O removes a better-held molecule of the layer in about 10^-1 s (C₆H₆N* + H₂O → aniline + OH*, +0.2 eV), which may only thin it, as it's crowded. What that leaves can differ from the calculated gap. On Cu(111) the full layer's free energy is about 1.7 eV a cell above that of the clean face, with its by-product at 0.1 Pa, so it may not fill. On Cu(111) no rate is given for the layer's loss by heat. On SiO₂ the inhibitor would react in about 10^4.9 s, so a longer dose or a slightly lower barrier would leave some of it. On SiO₂ the inhibitor's own barrier is rough, as its top is no saddle. By rev-vdW-DF2 and optB88-vdW, on Cu(111) it doesn't stay.", "without the inhibitor": "By r²SCAN+rVV10, on Cu(111) the precursor is taken up by reacting (HfCpCl₃ → Hf(C₅H₅)Cl₂* + Cl*), at about 10^-2 s⁻¹, or at about 10^4 s⁻¹ if that product, which can fall back, is used up at once. On SiO₂ the precursor is taken up by reacting (O–H* + HfCpCl₃ → O–Hf(C₅H₅)Cl₂* + HCl), at about 10^2 s⁻¹. On SiO₂ that reaction may have an easier way than the one that is given, so the rate may be too low. Its calculated uptake is left undecided between the two by all 3 methods."}}, "run_times": {"about": "Measured hours of all the calculations that this pair draws on, most of which other records share. A card is a GPU.", "programs": ["dft", "dft", "PET-MAD-S 1.6.0", "dft-python", "simple-dftd3 1.7"], "r²SCAN+rVV10": {"core_hours": 1318.07, "card_hours": 0.05}, "rev-vdW-DF2": {"core_hours": 241.29}, "optB88-vdW": {"core_hours": 255.48}, "HSE06-D3(BJ)": {"core_hours": 15.13, "card_hours": 0.09}, "ωB97M-V": {"core_hours": 35.92, "card_hours": 0.17}, "searches, and other runs": {"core_hours": 851.18, "card_hours": 0.27}}}